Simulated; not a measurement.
{"formula": "CaScBi", "space_group": "I4/mmm", "property": "band gap", "method": {"name": "HSE06, without phonons or spin–orbit coupling", "program": "dft", "known_error": "In our tests HSE06 closed several narrow gaps, of up to 0.3 eV, and an optical one of 0.75 eV. A zero can also be false where the real crystal has a lower symmetry."}, "notes": ["The run keeps the crystal's symmetry, so it could miss a gap that needs orbitals or charges to order.", "The remaining notes are on the crystal's structure and ground state.", "r²SCAN+rVV10 can give a metal moments that are too large, or that the real one lacks, and can choose the wrong order."], "caution": "The crystal's structure or ground state is in some doubt; see the notes after the results.", "values": {"band_gap_eV": 0.0, "sizes_of_the_largest_moments_within_atomic_spheres_μB": {"Sc": 0.49}}, "structure": {"cell": {"a": 4.569, "c": 16.435}, "sites": [["Ca", "4e", 0, 0, 0.17], ["Sc", "4c", 0, 0.5, 0], ["Bi", "4e", 0, 0, 0.3692]], "relaxed_in": "r²SCAN+rVV10", "starting_structure": "a calculated one from the Alexandria database"}, "ground_state": {"method": "r²SCAN+rVV10", "program": "dft", "energy_above_hull_meV_per_atom": 0, "band_gap_eV": 0.0, "band_gap_with_spin_orbit_eV": 0.0, "magnetic_order": "ferromagnetic", "kind_of_order_is_decided_in_this_method": false}, "notes_on_the_results": {"notes": ["Neither spin has a gap at the Fermi level in HSE06.", "The remaining notes are on the crystal's structure and ground state.", "The magnetic order is undecided, since the lowest states are too close to rank with confidence."]}, "run_times": {"this_property": ["HSE06 single point with band energies (6 atoms, 147 k-points, bands at 8 k-points, spin-polarised): 4.0 min on 16 vCPUs (Intel Xeon 6975P-C)."]}}